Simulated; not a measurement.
{"formula": "Pt5Ga3", "space_group": "Cmmm", "property": "surface energy and work function", "of": {"face": "(0 1 0)", "termination": "half a plane of Pt, with Ga at 0.29 Å beneath it as cut"}, "method": {"name": "r²SCAN on a slab", "program": "our DFT code", "known_error": "In our r²SCAN tests, work functions were 0.2 eV too low on average and up to 0.7 (37 faces of 16 crystals), and five elements' mean surface energies within 21% of measurement; compounds' are untested."}, "notes": ["The surface stress is rough: in our test on one face of a metal, it went from 0.8 to 1.9 N/m with the mesh and the thickness.", "The cut leaves half of one plane on each side, and a face that ends in a whole plane can have very different values.", "The cut breaks 33.7 Pt–Ga (2.74 to 2.77 Å), 20.2 Pt–Pt (2.75 to 2.84 Å) and 13.5 Ga–Ga (3.03 Å) bonds per nm², for the two new faces together.", "The slab is bare and stoichiometric. A learned potential (PET-OMat) chose its cut and starting positions, from which r²SCAN relaxed it. A reconstruction may have been missed, and no other thickness was tried.", "The values leave out spin–orbit coupling."], "values": {"surface_energy_J_per_m2": 1.37, "work_function_eV": 4.54, "tensile_surface_stress_averaged_over_directions_N_per_m": 2.9, "outer_atoms_move_out_from_slab_middle_A": {"Pt": -0.21}}, "structure": {"cell": {"a": 7.49, "b": 8.03, "c": 3.956}, "sites": [["Pt", "2a", 0, 0, 0], ["Pt", "4e", 0.25, 0.25, 0], ["Pt", "4h", 0.2933, 0, 0.5], ["Ga", "2b", 0.5, 0, 0], ["Ga", "4j", 0, 0.2136, 0.5]], "relaxed_in": "r²SCAN", "starting_structure": "a measured one from the Crystallography Open Database", "slab": {"atoms": 48, "thickness_A": 12.0, "surface_cell": {"a": 7.49, "b": 7.91, "gamma": 90.0}}}, "ground_state": {"method": "r²SCAN", "program": "our DFT code", "energy_above_hull_meV_per_atom": 23, "magnetic_order": "none"}, "notes_on_the_results": {"notes": ["Another cut of this face gives 1.5 J/m², as the mean of its two sides.", "The remaining notes are on the crystal's structure and ground state.", "An estimate puts this formula's other structure higher. It rests on a stored DFT result in VASP's r²SCAN, shifted by a fit to the scale of our DFT code's r²SCAN. Only the shift depends on a structure that a learned potential relaxed."]}, "run_times": {"this_property": ["The learned potential PET-OMat, first guess at the structure, which DFT may not use (8 atoms): 8 s on 4 vCPUs (AMD EPYC).", "The learned potential PET-OMat, screening and relaxations of candidate slabs, 3 runs (at most 112 atoms): from 40 s (1 face) to 3.4 min (12 faces) on 16 vCPUs (AMD EPYC), summing to 5.0 min.", "Our DFT code, r²SCAN relaxation in a fixed cell, 6 runs (cell with vacuum): from 33 s (24 atoms, 50 k-points, 5 steps) to 87 s (48 atoms, 36 k-points, 5 steps) on 16 vCPUs (AMD EPYC), summing to 6.8 min.", "Our DFT code, r²SCAN single point, 12 runs: from 17 s (8 atoms, 1,904 k-points) to 1.7 min (48 atoms, 64 k-points, cell with vacuum) on 16 vCPUs (AMD EPYC), summing to 9.8 min.", "Together these used 5.8 vCPU-hours.", "These runs were for 6 cuts of its faces together."]}}